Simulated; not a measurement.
{"formula": "V4O5F7", "space_group": "P1", "property": "relaxed structure and formation energy", "method": {"name": "r²SCAN+U (U = 1 eV on V)", "program": "dft", "known_error": "On oxides and halides with a U in our tests, it missed measured formation enthalpies by 0.03 eV per atom and volumes by 1% on average. Its competing phases and elements may have used any of our builds. Put on one zero, their energies agreed within 0.13 meV per atom in nine of ten, but about one magnetic run in fifty ended in another state."}, "notes": ["A learned potential took the relaxation's first steps, and DFT finished it. No distortion of lower symmetry was looked for, except any that an order of spins or orbitals brings, so the crystal may be unstable against one.", "The hull is built from a list of measured and predicted phases of these elements, in the same method. Most of those were relaxed by a learned potential and then loosely by DFT, which in a few left the potential's cell as it was.", "The energies of the metals with a U, and of O₂, F₂ and Cl₂, each have a shift that is fitted to measured formation enthalpies.", "In our tests on fluorides of Cr and Co, the method favoured the metal's higher valence by about 0.2 eV per metal atom, which bears on the energy above the hull.", "A label such as V1 counts that element's sites, in the structure's order.", "The formation energy is relative to V's fitted energy, O₂'s fitted energy and F₂'s fitted energy.", "Its gap is called direct or indirect in the zone of the magnetic cell, which is twice as large as the crystal's primitive cell and folds its bands.", "In our tests on five chlorides and bromides, the gap in r²SCAN with a U was up to 1.5 eV too narrow. We have tested no fluoride, whose gap may be several eV too narrow.", "r²SCAN+U can choose the wrong magnetic order, or give one to a crystal that really has none.", "A U can give moments to a compound with one d electron that really has none, as it does the metal SrVO₃, and VO₂, whose ions really pair."], "caution": "Some of these results are doubtful; see the notes after them.", "structure": {"cell": {"a": 5.141, "b": 5.249, "c": 8.841, "alpha": 106.07, "beta": 90.06, "gamma": 119.07}, "sites": [["V", "1a", 0, 0, 0], ["V", "1a", 0.2068, 0.5286, 0.7589], ["V", "1a", 0.456, 0.0182, 0.4888], ["V", "1a", 0.7378, 0.519, 0.2578], ["O", "1a", 0.0585, 0.3068, 0.8669], ["O", "1a", 0.0906, 0.7832, 0.8205], ["O", "1a", 0.0979, 0.805, 0.4114], ["O", "1a", 0.561, 0.301, 0.3681], ["O", "1a", 0.9531, 0.7884, 0.1122], ["F", "1a", 0.429, 0.2858, 0.0686], ["F", "1a", 0.4375, 0.3058, 0.6673], ["F", "1a", 0.47, 0.7862, 0.6158], ["F", "1a", 0.5869, 0.7973, 0.3211], ["F", "1a", 0.5841, 0.8001, 0.9048], ["F", "1a", 0.9288, 0.283, 0.5721], ["F", "1a", 0.9418, 0.304, 0.1607]], "relaxed_in": "r²SCAN+U (U = 1 eV on V)", "before_relaxation": {"source": "a calculated one from the Materials Project", "space_group": "P1", "cell": {"a": 5.359, "b": 5.365, "c": 9.171, "alpha": 105.95, "beta": 90.04, "gamma": 119.82}, "sites": [["V", "1a", 0, 0, 0], ["V", "1a", 0.2155, 0.5236, 0.7601], ["V", "1a", 0.4625, 0.0149, 0.4872], ["V", "1a", 0.748, 0.519, 0.2558], ["O", "1a", 0.0887, 0.2915, 0.8654], ["O", "1a", 0.0969, 0.7657, 0.8331], ["O", "1a", 0.1127, 0.8054, 0.4002], ["O", "1a", 0.5934, 0.2954, 0.3671], ["O", "1a", 0.9224, 0.7847, 0.1148], ["F", "1a", 0.4183, 0.2722, 0.0802], ["F", "1a", 0.4318, 0.3032, 0.6548], ["F", "1a", 0.4413, 0.7769, 0.6172], ["F", "1a", 0.5968, 0.7865, 0.3351], ["F", "1a", 0.5976, 0.7967, 0.8905], ["F", "1a", 0.919, 0.2732, 0.5854], ["F", "1a", 0.9383, 0.3085, 0.1457]]}}, "values": {"formation_energy_eV_per_atom": -2.765, "energy_above_hull_meV_per_atom": 12, "band_gap_eV": 1.11, "gap_is_direct": false, "least_direct_gap_eV": 1.13, "density_g_per_cm3": 3.5, "volume_Å3_per_atom": 12.36, "magnetic_order": "antiferromagnetic", "kind_of_order_is_decided_in_this_method": false, "net_moment_μB_per_formula_unit": 0.0, "dimensions_of_bonding": 3, "is_polar": true, "nearest_neighbours_Å": {"V–O": 1.61, "V–F": 1.86}, "neighbours": {"V1": "3 O (1 at 1.62, 1 at 1.88 and 1 at 2.16 Å) and 3 F (1 at 1.93, 1 at 1.94 and 1 at 1.97 Å) [VO₃F₃ octahedron, uneven bonds, angles 81 to 99°]", "V2": "2 O at 1.61 and 1.68 Å (103° apart) and 4 F at 1.86 to 2.10 Å [VO₂F₄ octahedron, uneven bonds, angles 78 to 103°]", "V3": "2 O at 1.64 and 1.93 Å and 4 F at 1.89 to 2.13 Å [VO₂F₄ octahedron, uneven bonds, angles 81 to 100°]", "V4": "3 O (1 at 1.64, 1 at 1.92 and 1 at 2.09 Å) and 3 F (1 at 1.92, 1 at 1.93 and 1 at 1.95 Å) [VO₃F₃ octahedron, uneven bonds, angles 81 to 98°]", "O1, O4 and O5": "2 V (1 at 1.61 to 1.64 and 1 at 1.93 to 2.16 Å) (158 to 162° apart)", "O2 and O3": "2 V (1 at 1.64 to 1.68 and 1 at 1.88 to 1.92 Å) (144 to 160° apart)", "F1, F2, F3, F4, F5 and F7": "2 V at 1.89 to 2.10 Å (140 to 162° apart)", "F6": "2 V at 1.86 and 2.13 Å (141° apart)"}, "shortest_distances_of_other_pairs_Å": {"V–V": 3.38}, "lowest_mixture_of_other_formulas": [{"formula": "VOF2", "space_group": "Cc", "share_of_atoms": 0.75, "formation_energy_eV_per_atom": -2.88, "structure_is_from": "our own calculations"}, {"formula": "VO2F", "space_group": "Cc", "share_of_atoms": 0.25, "formation_energy_eV_per_atom": -2.469, "structure_is_from": "the Materials Project"}], "energy_above_that_mixture_meV_per_atom": 12}, "notes_on_the_results": {"notes": ["Through their 3 O and 3 F, V1 and V4 each share corners with 6 V (V–O/F–V 142 to 162°). Through their 2 O and 4 F, V2 and V3 each share corners with 6 V (V–O/F–V 140 to 162°).", "Another structure of this formula, one from the Materials Project in space group P1 too but with its atoms arranged differently, lies 6 meV per atom below the crystal. That structure has a formation energy of −2.772 eV per atom and 12.3 Å³ per atom, and is listed with 16 atoms in its primitive cell. On its own mesh of k-points, that structure's gap is 0.9 eV in r²SCAN+U (a full calculation may find another magnetic order, and a gap that differs by about 1 eV).", "The magnetic order is undecided, since the lowest states are too close to rank with confidence.", "Occupations of the d shells' natural orbitals, out of 1 for each spin, with U = 1 eV on V: V1, majority 0.92, 0.35, 0.29, 0.28, 0.21 and minority 0.31, 0.23, 0.21 × 2, 0.09; V2, majority 0.40, 0.38, 0.32, 0.29, 0.28 and minority 0.36, 0.31, 0.28, 0.27, 0.21; V3, majority 0.94, 0.35, 0.32, 0.27, 0.22 and minority 0.29, 0.22, 0.20, 0.19, 0.09; V4, majority 0.95, 0.36, 0.33, 0.27, 0.21 and minority 0.30, 0.21, 0.19 × 2, 0.09.", "The electrons with a U may settle in several states, and this is the lowest that a search found in this cell."]}, "run_times": {"relaxation_and_ground_state": ["The learned potential PET-OMat, first guess at the structure, which DFT may not use (16 atoms): 11 s on 4 vCPUs (AMD EPYC).", "r²SCAN+U single point, 44 runs (spin-polarised): from 10 s (16 atoms, 60 k-points) to 87 s (32 atoms, 128 k-points) on 16 vCPUs (AMD EPYC), summing to 16 min.", "r²SCAN+U single point (16 atoms, 60 k-points, light settings): 16 s on 4 vCPUs (AMD EPYC).", "r²SCAN+U search for the lowest filling of the orbitals, 2 runs (spin-polarised, light settings): 48 s (32 atoms, 9 k-points) and 49 s (16 atoms, 18 k-points) on 4 vCPUs (AMD EPYC).", "r²SCAN+U relaxation, 2 runs (spin-polarised): 41 s (32 atoms, 30 k-points, 7 steps) and 53 s (16 atoms, 108 k-points, 8 steps) on 16 vCPUs (AMD EPYC).", "r²SCAN+U single point with band energies, 2 runs (32 atoms, 128 k-points, spin-polarised): 1.8 min (bands at 44 k-points) and 2.2 min (bands at 98 k-points) on 16 vCPUs (AMD EPYC).", "Together these used 5.9 vCPU-hours."]}}